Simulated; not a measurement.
{"formula": "Sr2PtCl8", "space_group": "C2/m", "property": "relaxed structure and formation energy", "method": {"name": "r²SCAN+rVV10", "program": "dft"}, "notes": ["A learned potential took the relaxation's first steps, and DFT finished it. No distortion of lower symmetry was looked for, except any that an order of spins or orbitals brings, so the crystal may be unstable against one.", "The values with spin–orbit coupling rest on a further run, with no atom moved. All the others leave it out.", "The hull is built from a list of measured and predicted phases of these elements, in the same method. Most of those were relaxed by a learned potential and then loosely by DFT, which in a few left the potential's cell as it was.", "In our tests the cohesive energies of 22 transition metals missed by 0.4 eV per atom on average, and a compound carries its elements' errors in proportion.", "A label such as Cl1 counts that element's sites, in the structure's order.", "The formation energy is relative to fcc Sr (ferromagnetic in r²SCAN+rVV10, unlike the real metal; the moments lower that metal by about 8 meV per Sr atom), fcc Pt and Cl₂ molecules.", "Our list of phases has no other structure of this formula, so none was compared.", "In our tests on compounds of Rh, Ir, Pd, Pt or Au with oxygen or a halogen, the gap in r²SCAN+rVV10 was typically 30 to 50% narrower than HSE06's, which may itself be too wide."], "values": {"formation_energy_eV_per_atom": -1.849, "energy_above_hull_meV_per_atom": 79, "cohesive_energy_eV_per_atom": 3.71, "band_gap_eV": 1.96, "gap_is_direct": true, "least_direct_gap_eV": 1.96, "density_g_per_cm3": 3.43, "volume_Å3_per_atom": 28.8, "magnetic_order": "none", "formation_energy_with_spin_orbit_eV_per_atom": -1.854, "band_gap_with_spin_orbit_eV": 1.91, "least_direct_gap_with_spin_orbit_eV": 1.91, "dimensions_of_bonding": 3, "is_polar": false, "nearest_neighbours_Å": {"Pt–Cl": 2.31, "Sr–Cl": 2.79}, "neighbours": {"Sr": "9 Cl (8 at 2.79 to 3.17 and 1 at 3.56 Å)", "Pt": "6 Cl (4 at 2.31 and 2 at 2.34 Å) [PtCl₆ octahedron, angles 85 to 95°]", "Cl1": "1 Pt at 2.34 Å and 2 Sr at 3.09 and 3.56 Å", "Cl2": "3 Sr (1 at 2.79 and 2 at 3.17 Å)", "Cl3": "1 Pt at 2.31 Å and 2 Sr at 3.08 and 3.12 Å"}, "shortest_distances_of_other_pairs_Å": {"Sr–Pt": 3.86}, "lowest_mixture_of_other_formulas": [{"formula": "SrPtCl6", "space_group": "C2/c", "share_of_atoms": 0.727, "formation_energy_eV_per_atom": -1.552, "structure_is_from": "Alexandria"}, {"formula": "SrCl2", "space_group": "Pnma", "share_of_atoms": 0.273, "formation_energy_eV_per_atom": -2.932, "structure_is_by_analogy": true}], "energy_above_that_mixture_meV_per_atom": 79}, "structure": {"cell": {"a": 15.374, "b": 6.21, "c": 6.638, "beta": 91}, "sites": [["Sr", "4i", 0.1386, 0, 0.5213], ["Pt", "2a", 0, 0, 0], ["Cl", "4i", 0.1522, 0, 0.986], ["Cl", "4i", 0.3185, 0, 0.4703], ["Cl", "8j", 0.0072, 0.2512, 0.2559]], "relaxed_in": "r²SCAN+rVV10", "before_relaxation": {"source": "a calculated one from the Alexandria database", "space_group": "C2/m", "cell": {"a": 15.66, "b": 6.306, "c": 6.823, "beta": 90.82}, "sites": [["Sr", "4i", 0.1388, 0, 0.5272], ["Pt", "2a", 0, 0, 0], ["Cl", "4i", 0.15, 0, 0.9722], ["Cl", "4i", 0.3156, 0, 0.4666], ["Cl", "8j", 0.0108, 0.2478, 0.2535]]}}, "notes_on_the_results": {"notes": ["Through its 9 Cl, Sr shares faces with 1 Sr and 2 Pt, edges with 2 Sr, and corners with 4 Sr. Through its 6 Cl, Pt shares faces with 4 Sr.", "The SrCl₂ in the mixture lies 9 meV per atom below a measured form, which is in space group Fm-3m (COD 1541509).", "No moments survive from a start with parallel spins.", "The band gap is direct, at the zone-boundary point k = (0.5, 0.5, −0.5). Here k is in the reciprocal axes of the conventional cell."], "on_the_method": {"known_error": "On compounds with a large volume per atom in our tests, it missed measured formation enthalpies by 0.06 eV per atom and volumes by 1.7% on average. Its competing phases and elements may have used any of our builds. Put on one zero, their energies agreed within 0.13 meV per atom in nine of ten, but about one magnetic run in fifty ended in another state."}}, "run_times": {"relaxation_and_ground_state": ["The learned potential PET-MAD, first guess at the structure, which DFT may not use (11 atoms): 17 s on 4 vCPUs (AMD EPYC).", "r²SCAN+rVV10 single point, 2 runs (11 atoms): 6 s (24 k-points) and 13 s (36 k-points, spin-polarised) on 4 vCPUs (Intel Xeon).", "r²SCAN+rVV10 single point (11 atoms, 120 k-points): 8 s on 16 vCPUs (Intel Xeon).", "r²SCAN+rVV10 relaxation (11 atoms, 36 k-points, 6 steps): 11 s on 16 vCPUs (Intel Xeon).", "r²SCAN+rVV10 single point with band energies, 2 runs (11 atoms, 36 k-points): 6 s (bands at 32 k-points) and 13 s (bands at 66 k-points) on 16 vCPUs (Intel Xeon).", "r²SCAN+rVV10 single point with band energies (11 atoms, 36 k-points, bands at 30 k-points): 10 s on 4 vCPUs (Intel Xeon).", "r²SCAN+rVV10+SOC single point with band energies (11 atoms, 24 k-points, bands at 8 k-points): 12 s on 16 vCPUs (Intel Xeon).", "Together these used 16 vCPU-minutes."]}}